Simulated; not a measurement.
{"property": "hyperfine couplings of a paramagnetic defect, as ESR and ENDOR would see them", "host": "α-quartz SiO₂", "formula": "SiO2", "defect": "B on a site of Si next to P on a site of Si", "symbol": "B_Si–P_Si", "charge": 1, "spin_S": "1/2", "method": "Every coupling is calculated by DFT, and not measured, in the plane-wave PAW program VASP 6.6.1 (a patched build), with the tensors as in Szász, Hornos, Marsman and Gali (Phys. Rev. B 88, 075202). Each is under its method's name: the screened hybrid HSE06; DD-PBE0, an unscreened hybrid with a share of 1/ε∞ = 0.417 of exact exchange (with ε∞ from r²SCAN in our DFT code); the meta-GGA r²SCAN; or the GGA PBEsol. With less exact exchange a trapped carrier tends to spread further. The cell has 144 sites, on r²SCAN's lattice from our DFT code, with the Γ point alone, a cutoff of 400 eV and the PAW files B, O, P_GW and Si_GW. The starting structure and the spin came from an earlier search over sites, shapes and spins, in r²SCAN and HSE06 in our DFT code. HSE06 relaxed it at that spin, aiming at forces under 0.05 eV/Å. Each method was then made self-consistent at that one structure and spin, from HSE06's orbitals. The contact term includes VASP's perturbative term for the core's polarisation at B and O, which VASP finds with a GGA's potential in every method. It leaves out the frozen core's polarisation at P and Si. The calculation is scalar-relativistic, with no spin–orbit coupling, and so has no g shift and no orbital term. It has no vibrations either. Nuclear spins, moments and abundances are from EasySpin's table, after Stone (IAEA INDC(NDS)-0658 and 0650).", "lab_check": "For nuclei other than transition-metal guests' own, the method passed its check against 73 measured couplings of 45 centres: HSE06's median error in a coupling's size was 7%, with 65 within 30%. DD-PBE0's was 7%, r²SCAN's 10% and PBEsol's 19%. HSE06's median error in 16 measured quadrupole couplings' sizes was 8%, and 58 of 71 centres had the point group of their source's model. Signs weren't checked, and many of the measured values were read from abstracts or from others' tables. Another 8 measured centres have no finished calculation.", "known_error": "In tests in HSE06 on a few centres, the largest coupling of the atom with the most spin changed by up to 7% in a cell twice as large (5 centres, in SiC, AlN, Si₃N₄ and HfO₂), by up to 3% with a higher cutoff and finer grids (9 centres), and by under 1% when relaxed further (10). In the first two of those tests, weaker couplings changed by up to 11% and 6%. All of those were at the Γ point. For five more centres in smaller cells of InGaZnO₄, In₂O₃ and ZnO, three of them at a mean-value point, the higher cutoff and finer grids changed none by over 4%. In narrower gaps the spin reaches further, and the errors are larger: for Se⁺ in Si, in PBEsol, 512 sites on a mesh changed the nearest Si's coupling by about 20%, and a weaker one by over a factor of two. Each PAW file was tested on a few small radicals or free ions, against all-electron X2C in PySCF in the same functional, with the coupling's operator by our own code. Each isotope below has VASP's error in a for the worst test with s-like spin, and for the worst with pure p or d spin, whose a comes from polarisation alone, where there was such a test. Those errors are percentages of the all-electron HSE06 value, and a positive one lies on the side away from zero. With p or d spin, much of r²SCAN's and PBEsol's difference from HSE06 in a is this error in the core's treatment, so b and the atoms' spins compare the functionals more fairly. The field gradients weren't tested in that way. Quadrupole couplings of B, Zn, Ga, Ge and In may be somewhat off. Searching 61 defects again, with three times the random moves, found a lower state at 7 of their 183 stable charges (4%).", "definitions": "Couplings are for H = S·A·I, with the state's whole spin S, and include the sign of the isotope's magnetic moment. The isotropic part a is the contact term. The axial part b is half of the dipolar principal value of largest size, so an axial tensor has a + 2b along its axis and a − b across it. At g = 2, 28.0 MHz splits a line by 1 mT. Vzz is the electric field gradient's principal value of largest size, and η is |Vxx − Vyy|/|Vzz|. In the methods other than HSE06, b and Vzz are from the principal values whose axes lie nearest to HSE06's. An atom's spin is the net spin, in electrons, of all the space that is nearer to it than to any other atom, so a vacancy's is shared among its neighbours. The parts by angular momentum are those within its PAW sphere, which misses much of a diffuse orbital and can take in some of a neighbour's. Places are in Å from the defect's middle. They and the axes are in the Cartesian frame of the primitive cell below. A small v is a vacancy.", "structure_in_HSE06": {"in_words": "One B lies on a 4-fold site of Si, with 4 O at 1.39 to 1.51 Å. One P lies on a 4-fold site of Si, with 4 O at 1.51 to 1.54 Å. Those two atoms are 2.88 Å apart.", "atoms_as_element_x_y_z_spin": ["B -1.18 0.05 -0.82 -0.02", "P 1.18 -0.05 0.82 0.00", "O -2.08 -0.23 0.20 0.03", "O -1.15 -0.96 -1.87 0.43", "O -1.47 1.18 -1.71 0.48", "O 0.20 0.30 -0.27 0.00", "O 0.82 -1.34 1.56 0.00", "O 2.57 -0.29 0.21 0.00", "O 1.28 1.09 1.86 0.00"]}, "spin_on_all_atoms_by_element": {"HSE06": {"B": -0.02, "O": 1.02, "P": 0.0, "Si": 0.0}, "DD-PBE0": {"B": -0.02, "O": 1.03, "P": 0.0, "Si": 0.0}, "r²SCAN": {"B": -0.02, "O": 1.03, "P": 0.0, "Si": -0.01}, "PBEsol": {"B": -0.01, "O": 1.01, "P": 0.0, "Si": 0.0}}, "isotopes": {"¹¹B": {"I": "3/2", "γ/2π_MHz/T": 13.663, "Q_barn": 0.04059, "natural_abundance_percent": 80.1, "tests_on_radicals": {"with s-like spin": {"all_electron_a_in_HSE06_MHz": 375, "VASP's_error_percent": {"HSE06": 1, "r²SCAN": 2, "PBEsol": 4}}, "with pure p spin": {"all_electron_a_in_HSE06_MHz": -22.0, "VASP's_error_percent": {"HSE06": 99, "r²SCAN": -81, "PBEsol": 5}}, "VASP's_error_in_b_in_HSE06_percent": 2}}, "³¹P": {"I": "1/2", "γ/2π_MHz/T": 17.251, "natural_abundance_percent": 100.0, "tests_on_radicals": {"with s-like spin": {"all_electron_a_in_HSE06_MHz": 1159, "VASP's_error_percent": {"HSE06": 2, "r²SCAN": -4, "PBEsol": 3}}, "with pure p spin": {"all_electron_a_in_HSE06_MHz": 131, "VASP's_error_percent": {"HSE06": 14, "r²SCAN": -21, "PBEsol": 31}}, "VASP's_error_in_b_in_HSE06_percent": -1}}, "¹⁷O": {"I": "5/2", "γ/2π_MHz/T": -5.774, "Q_barn": -0.0256, "natural_abundance_percent": 0.038, "tests_on_radicals": {"with s-like spin": {"all_electron_a_in_HSE06_MHz": -275, "VASP's_error_percent": {"HSE06": 3, "r²SCAN": 15, "PBEsol": 6}}, "with pure p spin": {"all_electron_a_in_HSE06_MHz": -58.8, "VASP's_error_percent": {"HSE06": 5, "r²SCAN": 69, "PBEsol": 19}}, "VASP's_error_in_b_in_HSE06_percent": 2}}, "²⁹Si": {"I": "1/2", "γ/2π_MHz/T": -8.465, "natural_abundance_percent": 4.6832, "tests_on_radicals": {"with s-like spin": {"all_electron_a_in_HSE06_MHz": -416, "VASP's_error_percent": {"HSE06": 1, "r²SCAN": -5, "PBEsol": 2}}, "with pure p spin": {"all_electron_a_in_HSE06_MHz": -145, "VASP's_error_percent": {"HSE06": 3, "r²SCAN": -15, "PBEsol": 8}}, "VASP's_error_in_b_in_HSE06_percent": -1}}}, "about_the_shells": "No symmetry was imposed on the runs. The approximate point group has those of the crystal's operations that keep the nearby atoms within 0.07 Å (0.2 Å in a flexible network, if its bonds match), and the main spins and their couplings within 15%, in HSE06 or on a mesh if one was run. Spins and tensors are averaged over it, since the supercell and its k-point often have less symmetry than the defect. Where they split like nuclei by more than that, the group found is too low. A shell is the nuclei of one element that lie about as far from the defect's middle and whose principal values match within about 5% of the largest, by symmetry or by chance. Its values are their mean, and its place, neighbours and axis are those of one of them. Only the defect's own atoms, those with the most spin and the most strongly coupled are given, and none that lies nearly as close to the defect's image in the next cell. The values are for one frozen structure, whose spin can be gathered on fewer atoms than ESR finds. A real centre that hops or tunnels between like distortions shows their average, and one on another of the host's sites may differ.", "approximate_point_group": "C1", "shells": [{"nucleus": "¹¹B", "count": 1, "role": "the defect's own", "place_Å": "-1.18 0.05 -0.82", "from_the_nearest_atom_with_the_most_spin_Å": 1.47, "neighbours": "4 O at 1.39 to 1.51 Å", "spin_on_each_atom": {"HSE06": -0.018, "DD-PBE0": -0.023, "r²SCAN": -0.018, "PBEsol": -0.011}, "spin_in_its_sphere_in_HSE06": {"s": -0.004, "p": -0.014}, "isotropic_a_MHz": {"HSE06": -18.9, "DD-PBE0": -22.7, "r²SCAN": -19.5, "PBEsol": -14.1}, "core's_part_of_a_in_HSE06_MHz": 1.96, "axial_b_MHz": {"HSE06": -2.45, "DD-PBE0": -2.55, "r²SCAN": -2.14, "PBEsol": -2.05}, "principal_values_in_HSE06_MHz": [-23.9, -16.9, -16.1], "axis_of_b_in_HSE06": "0.99 0.16 -0.06", "quadrupole_coupling_eQVzz/h_MHz": {"HSE06": -1.15, "DD-PBE0": -1.23, "r²SCAN": -1.12, "PBEsol": -0.98}, "η_in_HSE06": 0.15}, {"nucleus": "³¹P", "count": 1, "role": "the defect's own", "place_Å": "1.18 -0.05 0.82", "from_the_nearest_atom_with_the_most_spin_Å": 3.87, "neighbours": "4 O at 1.51 to 1.54 Å", "spin_on_each_atom": {"HSE06": 0.0, "DD-PBE0": 0.0, "r²SCAN": -0.001, "PBEsol": 0.0}, "isotropic_a_MHz": {"HSE06": -2.82, "DD-PBE0": -2.95, "r²SCAN": -3.42, "PBEsol": -2.9}, "axial_b_MHz": {"HSE06": 0.38, "DD-PBE0": 0.37, "r²SCAN": 0.34, "PBEsol": 0.35}, "principal_values_in_HSE06_MHz": [-3.24, -3.17, -2.06], "axis_of_b_in_HSE06": "0.68 0.09 0.72"}, {"nucleus": "¹⁷O", "count": 1, "role": "the one with the most spin in HSE06", "place_Å": "-1.47 1.18 -1.71", "neighbours": "1 B at 1.47 Å and 1 Si at 1.67 Å", "spin_on_each_atom": {"HSE06": 0.48, "DD-PBE0": 0.527, "r²SCAN": 0.429, "PBEsol": 0.379}, "spin_in_its_sphere_in_HSE06": {"s": 0.009, "p": 0.406}, "isotropic_a_MHz": {"HSE06": -42.8, "DD-PBE0": -57.9, "r²SCAN": -59.3, "PBEsol": -20.8}, "core's_part_of_a_in_HSE06_MHz": 66.1, "axial_b_MHz": {"HSE06": -78.9, "DD-PBE0": -87.3, "r²SCAN": -70.4, "PBEsol": -60.1}, "principal_values_in_HSE06_MHz": [-201, 36.3, 36.1], "axis_of_b_in_HSE06": "-0.14 0.76 0.63", "quadrupole_coupling_eQVzz/h_MHz": {"HSE06": 8.84, "DD-PBE0": 9.5, "r²SCAN": 8.03, "PBEsol": 7.31}, "η_in_HSE06": 0.51}, {"nucleus": "¹⁷O", "count": 1, "place_Å": "-1.15 -0.97 -1.87", "from_the_nearest_atom_with_the_most_spin_Å": 2.17, "neighbours": "1 B at 1.46 Å and 1 Si at 1.67 Å", "spin_on_each_atom": {"HSE06": 0.434, "DD-PBE0": 0.44, "r²SCAN": 0.4, "PBEsol": 0.361}, "spin_in_its_sphere_in_HSE06": {"s": 0.01, "p": 0.368}, "isotropic_a_MHz": {"HSE06": -54.2, "DD-PBE0": -72.6, "r²SCAN": -64.4, "PBEsol": -26.8}, "core's_part_of_a_in_HSE06_MHz": 59.7, "axial_b_MHz": {"HSE06": -71.5, "DD-PBE0": -73.6, "r²SCAN": -65.6, "PBEsol": -57.2}, "principal_values_in_HSE06_MHz": [-197, 17.4, 17.2], "axis_of_b_in_HSE06": "0.03 0.82 -0.57", "quadrupole_coupling_eQVzz/h_MHz": {"HSE06": 7.66, "DD-PBE0": 7.87, "r²SCAN": 7.06, "PBEsol": 6.48}, "η_in_HSE06": 0.59}, {"nucleus": "²⁹Si", "count": 1, "place_Å": "-2.50 2.01 -2.73", "from_the_nearest_atom_with_the_most_spin_Å": 1.67, "neighbours": "4 O at 1.59 to 1.67 Å", "spin_on_each_atom": {"HSE06": -0.004, "DD-PBE0": -0.004, "r²SCAN": -0.006, "PBEsol": -0.003}, "spin_in_its_sphere_in_HSE06": {"s": -0.002, "p": -0.005, "d": 0.001}, "isotropic_a_MHz": {"HSE06": 18.4, "DD-PBE0": 20.7, "r²SCAN": 19.0, "PBEsol": 15.0}, "axial_b_MHz": {"HSE06": -0.66, "DD-PBE0": -0.62, "r²SCAN": -0.51, "PBEsol": -0.54}, "principal_values_in_HSE06_MHz": [19.1, 18.9, 17.0], "axis_of_b_in_HSE06": "0.68 -0.45 0.58"}, {"nucleus": "¹⁷O", "count": 1, "place_Å": "-3.32 3.06 -1.85", "from_the_nearest_atom_with_the_most_spin_Å": 2.64, "neighbours": "2 Si at 1.59 to 1.62 Å", "spin_on_each_atom": {"HSE06": 0.03, "DD-PBE0": 0.021, "r²SCAN": 0.043, "PBEsol": 0.05}, "spin_in_its_sphere_in_HSE06": {"s": 0.001, "p": 0.027}, "isotropic_a_MHz": {"HSE06": -2.92, "DD-PBE0": -3.53, "r²SCAN": -5.21, "PBEsol": -1.78}, "core's_part_of_a_in_HSE06_MHz": 4.55, "axial_b_MHz": {"HSE06": -5.63, "DD-PBE0": -4.36, "r²SCAN": -7.75, "PBEsol": -8.36}, "principal_values_in_HSE06_MHz": [-14.2, 2.74, 2.66], "axis_of_b_in_HSE06": "0.74 -0.44 0.51", "quadrupole_coupling_eQVzz/h_MHz": {"HSE06": -5.67, "DD-PBE0": -5.85, "r²SCAN": -5.26, "PBEsol": -5.19}, "η_in_HSE06": 0.22}, {"nucleus": "¹⁷O", "count": 1, "place_Å": "0.76 -2.70 -1.55", "from_the_nearest_atom_with_the_most_spin_Å": 4.47, "neighbours": "2 Si at 1.61 to 1.62 Å", "spin_on_each_atom": {"HSE06": 0.021, "DD-PBE0": 0.015, "r²SCAN": 0.03, "PBEsol": 0.035}, "spin_in_its_sphere_in_HSE06": {"s": 0.001, "p": 0.019}, "isotropic_a_MHz": {"HSE06": -4.93, "DD-PBE0": -4.96, "r²SCAN": -6.36, "PBEsol": -3.97}, "core's_part_of_a_in_HSE06_MHz": 3.17, "axial_b_MHz": {"HSE06": -4.02, "DD-PBE0": -3.04, "r²SCAN": -5.38, "PBEsol": -5.73}, "principal_values_in_HSE06_MHz": [-13.0, -1.0, -0.81], "axis_of_b_in_HSE06": "0.87 -0.32 -0.38", "quadrupole_coupling_eQVzz/h_MHz": {"HSE06": -5.42, "DD-PBE0": -5.58, "r²SCAN": -5.05, "PBEsol": -4.98}, "η_in_HSE06": 0.12}, {"nucleus": "¹⁷O", "count": 1, "place_Å": "-2.08 -0.23 0.20", "from_the_nearest_atom_with_the_most_spin_Å": 2.45, "neighbours": "1 B at 1.39 Å and 1 Si at 1.61 Å", "spin_on_each_atom": {"HSE06": 0.029, "DD-PBE0": 0.014, "r²SCAN": 0.051, "PBEsol": 0.066}, "spin_in_its_sphere_in_HSE06": {"p": 0.027}, "isotropic_a_MHz": {"HSE06": -0.29, "DD-PBE0": 1.16, "r²SCAN": -4.2, "PBEsol": -1.74}, "core's_part_of_a_in_HSE06_MHz": 4.47, "axial_b_MHz": {"HSE06": -5.47, "DD-PBE0": -3.17, "r²SCAN": -8.8, "PBEsol": -10.6}, "principal_values_in_HSE06_MHz": [-11.2, 5.71, 4.65], "axis_of_b_in_HSE06": "-0.01 0.96 0.27", "quadrupole_coupling_eQVzz/h_MHz": {"HSE06": -6.4, "DD-PBE0": -6.63, "r²SCAN": -5.96, "PBEsol": -5.77}, "η_in_HSE06": 0.2}], "agreement_between_methods": {"about": "Each is against HSE06. The overlap is 1 − Σ|s − s′|/Σ(|s| + |s′|) over all atoms, and is 1 where their spins are the same. The counts and the mean are over the shells above that have a principal value of 5 MHz or more in HSE06, and the mean is of the changes' sizes, in the principal value whose axis lies nearest to that of HSE06's largest.", "DD-PBE0": {"overlap_of_the_atoms'_spins": 0.95, "shells_with_the_same_sign_of_a": "6 of 7", "same_strongest_shell": true, "mean_change_in_the_largest_principal_value_percent": 20}, "r²SCAN": {"overlap_of_the_atoms'_spins": 0.91, "shells_with_the_same_sign_of_a": "7 of 7", "same_strongest_shell": true, "mean_change_in_the_largest_principal_value_percent": 25}, "PBEsol": {"overlap_of_the_atoms'_spins": 0.83, "shells_with_the_same_sign_of_a": "7 of 7", "same_strongest_shell": false, "mean_change_in_the_largest_principal_value_percent": 37}}, "host_crystal": {"space_group": "P3_221", "primitive_cell_Å": ["4.9192 0.0000 0.0000", "-2.4596 4.2602 0.0000", "0.0000 0.0000 5.4160"], "supercell_matrix": [[-2, 1, 0], [-2, -3, 0], [2, 1, 2]], "nearest_image_Å": 13}, "run_times": ["a rough start in PBEsol or PBEsol+U, an HSE06 relaxation, and the couplings in HSE06 and then in the three other methods, in VASP (144 atoms): 5,698 s on 16 vCPUs (Intel Xeon)."]}